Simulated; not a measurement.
{"formula": "Ba2PrInSe5", "space_group": "Cmc2_1", "property": "Bader charges", "method": {"name": "r²SCAN+rVV10, with Bader's analysis of the density", "program": "our DFT code", "known_error": "In our tests on ten compounds of lanthanides with 4f in the core, our DFT code's charge on the lanthanide was 0.03 to 0.08 e higher than VASP's, and no other element's differed by more."}, "notes": ["Sites are numbered by element in the order of the structure's list, and are given only where an element's atoms differ by 0.05 e or more.", "A Bader charge is not an oxidation state: in a salt it's usually smaller, and in an alloy it also counts how the atoms share the space.", "Our own script averages the atoms' charges, and gives any maximum of the density on a bond between two like atoms of a non-metal or metalloid to those atoms.", "The remaining notes are on the crystal's structure and ground state.", "Pr is calculated as trivalent, with its 4f electrons held in the core, so their moment and levels are left out. Its PAW file is pslibrary's, regenerated with an added f projector that was set by agreement with VASP.", "The gap in r²SCAN+rVV10 is typically 20 to 30% too narrow, by our tests."], "structure": {"cell": {"a": 4.341, "b": 19.041, "c": 13.333}, "sites": [["Ba", "4a", 0, 0.1152, 0], ["Ba", "4a", 0, 0.1295, 0.3667], ["Pr", "4a", 0, 0.2112, 0.6645], ["In", "4a", 0, 0.4493, 0.2454], ["Se", "4a", 0, 0.0462, 0.6336], ["Se", "4a", 0, 0.2906, 0.0166], ["Se", "4a", 0, 0.3162, 0.3185], ["Se", "4a", 0, 0.3611, 0.6811], ["Se", "4a", 0, 0.4946, 0.9174]], "relaxed_in": "r²SCAN+rVV10", "starting_structure": "a calculated one from the Open Quantum Materials Database"}, "values": {"mean_charges_e": {"Ba": 1.46, "Pr": 1.86, "In": 1.09, "Se": -1.18}, "charges_of_unlike_sites_e": {"Se1": -0.93, "Se2": -1.31, "Se3": -1.22, "Se4": -1.34, "Se5": -1.08}, "mean_basin_volumes_Å3": {"Ba": 27.2, "Pr": 20.8, "In": 20.2, "Se": 36.0}}, "ground_state": {"method": "r²SCAN+rVV10", "program": "our DFT code", "energy_above_hull_meV_per_atom": 0, "magnetic_order_without_4f_moments": "none"}, "run_times": {"this_property": ["Our DFT code, r²SCAN+rVV10 single point with Bader charges (18 atoms, 80 k-points): 39 s on 16 vCPUs (AMD EPYC)."]}}